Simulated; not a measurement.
{"formula": "TbPO4", "space_group": "I4_1/amd", "property": "point defect", "of": {"defect": "N on O's site"}, "method": {"name": "r²SCAN supercell at one k-point, searched from several starting structures in PBEsol, relaxed in VASP, given its energies by single points in our DFT code, corrected for its size, and set against HSE06's band edges", "program": "VASP 6.6.1 for the supercells' structures, with our DFT code for their energies, our DFT code for the band edges and the permittivity, and pydefect 0.10.1 for the correction", "known_error": "Twenty-four acceptors' levels were 0.26 eV from measured ones on average, and mostly too deep; formation energies were 0.5 eV off for Schottky and Frenkel pairs, nearly all in halides, and a like calculation of neutral oxygen vacancies was 0.8 eV off. All those tests but the oxygen vacancies' had VASP's energies for the supercells, and not our DFT code's. The cells weren't relaxed again in our DFT code, which would usually change the energies only slightly. A capture's relaxation and emission peak are more sensitive to that."}, "notes": ["Charges from +1 to −1 were calculated, in a supercell of 72 atoms whose images lie 9.8 Å apart. There, at one mean-value k-point, away from Γ, VASP relaxed ten defect structures with PBEsol, and then, with r²SCAN, the best at each charge that the defect held. A relaxation stops, often at its first step in the second functional, once it is predicted to gain under 4 meV more in the first or 8 meV in the second, and that gain is counted. One that runs out of steps may have up to 50 meV left. The size correction (after Kumagai and Oba) uses a static permittivity of 8.1 to 9.1 by axis.", "Aligned by the mean electrostatic potential, HSE06's valence-band top lies 0.82 eV below r²SCAN's, and its conduction-band bottom 0.34 eV above r²SCAN's, whose gap is 6.72 eV with the supercell's settings. The 4f electrons of Tb are held in the core, so any band edge, level or trapping that they would bring is left out. Unless it is said below, a deep level stays put while those edges move, so its depth changes by that edge's shift.", "The competing phases have Tb only as trivalent, so a real phase with another valence could raise the defect's least cost.", "A real Tb ion may take a hole itself, and turn tetravalent, so a state or level that has holes on other atoms may not be real.", "Each charge's spin was chosen at a k-point that splits degenerate levels, and in PBEsol unless another came close there, so a higher one may be the true one. Only the nearest neighbours are listed, so longer bonds may be left out. HSE06 often makes so wide a gap too narrow, by a few tenths of an eV or, in the widest, by over 2 eV, so levels may lie further from one edge or both than is given, and one just inside the true gap may be missed. The edges' error also passes into the formation energies of charged states, and of those with a shallow or localised carrier.", "The remaining notes are on the crystal's structure and ground state.", "Tb is calculated as trivalent, with its 4f electrons held in the core, so their moment and levels are left out. Its PAW file is pslibrary's, regenerated with an added f projector that was set by agreement with VASP.", "Tb's filled 4f level can really lie above the anions' bands, and narrow the gap greatly.", "The gap in r²SCAN is usually too narrow, unless a real 4f level lies inside it."], "caution": "The crystal's structure or ground state is in some doubt; see the notes after the results.", "structure": {"origin_choice": 2, "cell": {"a": 6.925, "c": 6.044}, "sites": [["Tb", "4a", 0, 0.75, 0.125], ["P", "4b", 0, 0.25, 0.375], ["O", "16h", 0, 0.0757, 0.2164]], "relaxed_in": "r²SCAN", "starting_structure": "a measured one from the Crystallography Open Database"}, "values": {"host_band_gap_eV": 7.88, "stable_charges": [1, 0, -1], "transition_levels": [{"charges": "+1/0", "above_valence_band_eV": 1.44, "below_conduction_band_eV": 6.44}, {"charges": "0/-1", "above_valence_band_eV": 2.86, "below_conduction_band_eV": 5.02}], "formation_energy_with_fermi_level_at_valence_band_top_eV": {"+1": null, "0": 2.37, "-1": 5.23}, "formation_energy_with_fermi_level_in_mid_gap_eV": 1.29, "growth_for_these_energies": {"favours_the_defect": "most", "chemical_potentials_from_elements_at_0_K_eV": {"N": -1.03, "O": -3.93}, "in_equilibrium_with": ["N₂ gas at 1000 K and 1 bar", "solid Tb₂O₃ from the Materials Project", "solid Tb₂P₃N₇ (structure by analogy)"]}, "unpaired_electrons": {"+1": null, "0": 1, "-1": 0}, "capture_of_a_carrier": {"charge_before": 0, "captures": "electron", "zero_phonon_line_eV": 5.02, "relaxation_energy_eV": null, "mean_phonon_energy_meV": null, "huang_rhys_factor": null, "classical_barrier_to_nonradiative_capture_eV": null, "emission_peak_if_radiative_eV": null, "emission_width_at_300_K_eV": null}}, "ground_state": {"method": "r²SCAN", "program": "our DFT code", "energy_above_hull_meV_per_atom": 0, "magnetic_order_without_4f_moments": "none"}, "notes_on_the_results": {"notes": ["The formation energies and levels are from single points in our DFT code with r²SCAN, at the same k-point, on the structures that VASP relaxed: the perfect cell's and the defect's at charges of +1, 0 and −1. The elements' energies are our DFT code's too, as the chemical potentials are. The structures, the spins, the orbitals that decide which states count and the relaxation that follows a capture are VASP's. So are r²SCAN's own gap and band edges above, and the energy by which the perfect crystal traps a carrier, which therefore compares only roughly with the energies here. Our DFT code holds the 4f electrons of Tb in the core too, with an f projector that was set by agreement with VASP.", "At a charge of −1, it has 1 P at 1.55 Å and 2 Tb at 2.21 to 2.29 Å, where O had 1 P at 1.54 Å and 2 Tb at 2.32 to 2.39 Å. At a charge of 0, with one unpaired electron and 74% of the atoms' spin on one N, it has 1 P at 1.61 Å and 2 Tb at 2.34 to 2.42 Å, where O had 1 P at 1.54 Å and 2 Tb at 2.32 to 2.39 Å. At a charge of +1, with two unpaired electrons and 72% of the atoms' spin on one N, it has 1 P at 1.68 Å and 1 Tb at 2.49 Å, where O had 1 P at 1.54 Å and 1 Tb at 2.32 Å.", "At a charge of 0 the defect can capture an electron from the conduction-band bottom, which frees 5.02 eV. The energy that the atoms then give to phonons is too sensitive to the small forces that were left on the initial structure, so it isn't given, and nor is what follows from it. Any error in HSE06's gap passes into these energies. The electron is taken from its band's edge, though by this method it first traps itself in this crystal, by 0.48 eV, which would lower the zero-phonon line by as much.", "N₂ and O₂ are taken as no richer than at 1000 K and 1 bar, and all else is at 0 K. With the Fermi level less than 2.65 eV below the conduction-band bottom its energy is below zero, so it would form until it had pushed the Fermi level back.", "With two or more holes, this defect may have a lower structure than the search found, since the atoms around it can then bond or move in more ways than were tried. So the values that this is likeliest to change aren't given, and the others are for the structures that were found.", "The remaining notes are on the crystal's structure and ground state.", "Only estimates put some other structures of this formula higher, so one may still be lower. They rest partly on a stored DFT result in VASP's r²SCAN, shifted by a fit to the scale of our DFT code's r²SCAN, and partly on a structure that a learned potential relaxed, and DFT didn't."]}, "run_times": {"this_property": ["Our DFT code, r²SCAN single point (12 atoms, 4×4×4 k-mesh): 8 s on 4 vCPUs (Intel Xeon).", "Our DFT code, HSE06 single point with band energies (12 atoms, 32 k-points, bands at 2 k-points): 18 s on 16 vCPUs (Intel Xeon).", "Our DFT code, r²SCAN single point with band energies (12 atoms, 5×5×5 k-mesh, bands at 4 k-points): 9 s on 4 vCPUs (Intel Xeon).", "Our DFT code, r²SCAN DFPT Γ-point phonons, permittivity and Born charges with their ground state (12 atoms, 4×4×4 k-mesh): 43 s on 16 vCPUs (AMD EPYC).", "pydefect, finite-size charge corrections, 11 runs: 2 to 3 s each on 4 vCPUs (AMD EPYC), summing to 23 s.", "Our DFT code, r²SCAN single point, 4 runs (72 atoms, 1 k-point): from 11 s to 28 s (spin-polarised) on 16 vCPUs (Intel Xeon), summing to 84 s.", "Its runs, timed or not, include those on the perfect crystal, and any on an element, but not those behind its hull of competing phases."]}}